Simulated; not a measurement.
{"formula": "CaZnCo2F8", "space_group": "Cmmm", "property": "electric field gradients and quadrupole couplings", "method": {"name": "r²SCAN+U (U = 2.3 eV on Co)", "program": "dft", "known_error": "In our tests on 74 crystals, none a known magnet or with a U, 83 quadrupole couplings lay typically 10% from the measured ones, but small ones can be far off, and in four salts with nearly degenerate d orbitals Fe's Mössbauer splittings were mostly 1.6 to 3 times too large."}, "notes": ["The gradients are for atoms at rest. Vzz is the tensor's principal value of largest size. A coupling is the size of eQVzz/h, for the isotope's tabulated quadrupole moment Q (Stone, IAEA, INDC(NDS)-0833, 2021). A site's number counts its element's sites in the structure's order.", "The gradients are those of the magnetic state, whose order, uneven filling of the orbitals or slight distortion can give a site a gradient or an asymmetry that the structure's symmetry forbids. Where it makes a site's atoms differ, the largest is given. An NQR line leaves out the hyperfine field of that order, which would split it.", "The remaining notes are on the crystal's structure and ground state.", "In our tests on five chlorides and bromides, the gap in r²SCAN with a U was up to 1.5 eV too narrow. We have tested no fluoride, whose gap may be several eV too narrow.", "r²SCAN+U can choose the wrong magnetic order, or give one to a crystal that really has none."], "caution": "The crystal's structure or ground state is in some doubt; see the notes after the results.", "values": {"sites": {"Ca": {"Vzz_1e21_V_per_m2": 2.94, "asymmetry": 0.16, "isotope": "43Ca", "quadrupole_coupling_size_MHz": 2.9, "highest_NQR_line_MHz": 0.621}, "Zn": {"Vzz_1e21_V_per_m2": 0.93, "asymmetry": 0.65, "isotope": "67Zn", "quadrupole_coupling_size_MHz": 2.75, "highest_NQR_line_MHz": 0.77}, "Co": {"Vzz_1e21_V_per_m2": -9.43, "asymmetry": 0.12, "Vzz_axis": "along c", "isotope": "59Co", "quadrupole_coupling_size_MHz": 95.7, "highest_NQR_line_MHz": 20.5}, "F1": {"Vzz_1e21_V_per_m2": 5.46, "asymmetry": 0.7}, "F2": {"Vzz_1e21_V_per_m2": -8.31, "asymmetry": 0.48}, "F3": {"Vzz_1e21_V_per_m2": 7.49, "asymmetry": 0.42}}}, "structure": {"cell": {"a": 6.764, "b": 6.857, "c": 6.523}, "sites": [["Ca", "2a", 0, 0, 0], ["Zn", "2d", 0, 0, 0.5], ["Co", "4l", 0, 0.5, 0.2588], ["F", "4i", 0, 0.3212, 0], ["F", "4j", 0, 0.3027, 0.5], ["F", "8o", 0.2025, 0, 0.2707]], "relaxed_in": "r²SCAN+U (U = 2.3 eV on Co)", "starting_structure": "a calculated one from the Alexandria database"}, "ground_state": {"method": "r²SCAN+U", "program": "dft", "energy_above_hull_meV_per_atom": 37, "magnetic_order": "antiferromagnetic"}, "notes_on_the_results": {"notes": ["By Löwdin's projections, Co's d orbitals hold 7.17 electrons, and dxy + dx²−y² − (dxz + dyz)/2 − dz² is −0.31, with z along the axis of Vzz. These counts move charge from anions to cations, so they compare only between sites with like neighbours, and to about 0.03 electron. A positive imbalance makes Vzz more positive, but uneven p orbitals, which aren't counted, often outweigh it.", "The remaining notes are on the crystal's structure and ground state.", "The electrons with a U may settle in several states, and this is the lowest that a search found in this cell."]}, "run_times": {"this_property": ["r²SCAN+U single point with electric field gradients (24 atoms, 128 k-points, spin-polarised): 27 s on 16 vCPUs (AMD EPYC).", "r²SCAN+U single point (24 atoms, 128 k-points, spin-polarised): 34 s on 16 vCPUs (AMD EPYC).", "Together these used 16 vCPU-minutes."]}}